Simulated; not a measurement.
{"formula": "PbHfO3", "space_group": "Pbam", "property": "relaxed structure and ground state", "method": {"name": "LDA", "program": "dft", "in_general": "The crystal is relaxed with density functional theory in a plane-wave PAW code, using LDA, the local density approximation, with spin. DFT starts from a learned potential's guess (PET-MAD or PET-OMat) where that lies near the starting structure, and from the starting structure too where the guess goes far. A few collinear magnetic orders are tried wherever a moment survives, and the relaxation keeps the starting symmetry unless such an order lowers it. All this is at 0 K, for perfectly ordered crystals, without zero-point energy, spin–orbit coupling, a Hubbard U or long-range dispersion forces.", "caveats": ["Spin–orbit coupling, which is left out, may narrow this gap. In our tests on 186 insulators with lead, pooled over methods from PBE and r²SCAN to hybrids and G₀W₀, it took 0.3 eV off the gap in the median, and up to 1.4.", "Its PAW files were made for PBE, and in tests two programs' LDA formation energies typically differed by 0.01 eV per atom, and by 0.02 in oxides."]}, "structure": {"cell": {"a": 5.775, "b": 11.605, "c": 8.07}, "sites": [["Pb", "4g", 0.2155, 0.1279, 0], ["Pb", "4h", 0.2076, 0.1231, 0.5], ["Hf", "8i", 0.2439, 0.3755, 0.2502], ["O", "4e", 0, 0, 0.2969], ["O", "4f", 0, 0.5, 0.2709], ["O", "4g", 0.2016, 0.9061, 0], ["O", "4h", 0.2271, 0.8431, 0.5], ["O", "8i", 0.0304, 0.2385, 0.2185]], "relaxed_in": "LDA", "starting_structure": "a measured one from the Crystallography Open Database", "before_relaxation": {"space_group": "Pbam", "cell": {"a": 5.84, "b": 11.706, "c": 8.175}, "sites": [["Pb", "4g", 0.2072, 0.1298, 0], ["Pb", "4h", 0.2114, 0.1232, 0.5], ["Hf", "8i", 0.2421, 0.3745, 0.2545], ["O", "4e", 0, 0, 0.2932], ["O", "4f", 0, 0.5, 0.265], ["O", "4g", 0.1996, 0.9017, 0], ["O", "4h", 0.2329, 0.8439, 0.5], ["O", "8i", 0.028, 0.241, 0.219]]}}, "values": {"volume_Å3_per_atom": 13.52, "density_g_per_cm3": 10.65, "formation_energy_eV_per_atom": -2.816, "band_gap_eV": 2.62, "least_direct_gap_eV": 2.62, "magnetic_order": "none"}, "measured": ["Measured at an unlisted temperature: a = 5.840 Å, b = 11.706 Å and c = 8.175 Å (Philosophical Magazine, Part A 79, 847, 1999; COD 1521291). The relaxed volume is 3.2% smaller. In the measured cell, the relaxed fractional coordinates put every atom within 0.06 Å of its measured place."], "notes_on_the_results": {"notes": ["Relaxed PbHfO₃: space group Pbam, 40 atoms in the primitive cell, 13.52 Å³ per atom, 10.65 g/cm³", "Neighbours: Pb1 has 6 O (4 at 2.43 to 2.58 and 2 at 2.97 Å) [4 more O at 3.08 to 3.11 Å]. Pb2 has 8 O at 2.48 to 2.88 Å [2 more O at 3.25 to 3.29 Å]. Hf has 6 O at 2.02 to 2.13 Å [HfO₆ octahedron, angles 83 to 98°]. O1, O3 and O4 have 2 Hf at 2.06 to 2.10 Å (154 to 159° apart) and 2 Pb at 2.44 to 2.58 Å. O2 has 2 Hf at 2.02 Å (171° apart) and 2 Pb at 2.88 Å. O5 has 2 Hf at 2.03 and 2.13 Å (160° apart) and 3 Pb (1 at 2.43, 1 at 2.83 and 1 at 2.97 Å). The shortest Pb–Hf distance is 3.35 Å and Pb–Pb 3.73 Å.", "Formation energy: −2.816 eV per atom, from fcc Pb (space group Fm-3m), hcp Hf (space group P6_3/mmc) and O₂ molecules.", "Magnetism: no moments survive from a start with parallel spins.", "Band gap (LDA): 2.62 eV, direct, at Γ. Spin–orbit coupling, which is left out, may narrow this gap. In our tests on 186 insulators with lead, pooled over methods from PBE and r²SCAN to hybrids and G₀W₀, it took 0.3 eV off the gap in the median, and up to 1.4."]}, "run_times": {"this_calculation": ["The learned potential PET-MAD, first guess at the structure, which DFT may not use (40 atoms): 22 s on 4 vCPUs (AMD EPYC).", "LDA single point (40 atoms, 16 k-points, spin-polarised): 82 s on 4 vCPUs (AMD EPYC).", "LDA single point (40 atoms, 80 k-points): 10 s on 16 vCPUs (AMD EPYC).", "LDA relaxation (40 atoms, 16 k-points, 7 steps): 90 s on 16 vCPUs (AMD EPYC).", "LDA single point with band energies (40 atoms, 16 k-points, bands at 58 k-points): 22 s on 16 vCPUs (AMD EPYC).", "LDA single point with band energies (40 atoms, 16 k-points, bands at 8 k-points): 33 s on 4 vCPUs (AMD EPYC).", "Together these used 42 vCPU-minutes."]}}